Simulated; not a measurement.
{"formula": "KB3O5", "space_group": "P2_1/c", "property": "relaxed structure and ground state", "method": {"name": "optB86b-vdW", "program": "VASP 6.6.1", "in_general": "The crystal is relaxed with density functional theory in VASP, a plane-wave PAW code, using optB86b-vdW, a nonlocal van der Waals functional, with spin. DFT starts from a learned potential's guess (PET-MAD or PET-OMat) where that lies near the starting structure, and from the starting structure too where the guess goes far. A few collinear magnetic orders are tried wherever a moment survives, and the relaxation keeps the starting symmetry unless such an order lowers it. All this is at 0 K, for perfectly ordered crystals, without zero-point energy, spin–orbit coupling or a Hubbard U. VASP gives the energies, forces and stresses, and our own optimiser moves the atoms and the cell, with the stress corrected for the finite cutoff."}, "values": {"volume_Å3_per_atom": 11.98, "density_g_per_cm3": 2.33, "formation_energy_eV_per_atom": -2.53, "band_gap_eV": 5.3, "least_direct_gap_eV": 5.3, "magnetic_order": "none"}, "structure": {"cell": {"a": 9.249, "b": 6.661, "c": 21.075, "beta": 94.72}, "sites": [["K", "4e", 0.0678, 0.0643, 0.2655], ["K", "4e", 0.2273, 0.696, 0.5379], ["K", "4e", 0.3982, 0.6921, 0.3818], ["B", "4e", 0.0171, 0.2032, 0.1121], ["B", "4e", 0.1049, 0.1411, 0.9015], ["B", "4e", 0.149, 0.0043, 0.4228], ["B", "4e", 0.203, 0.0735, 0.6688], ["B", "4e", 0.2617, 0.2403, 0.5728], ["B", "4e", 0.3358, 0.2476, 0.965], ["B", "4e", 0.3524, 0.7102, 0.217], ["B", "4e", 0.413, 0.0277, 0.2786], ["B", "4e", 0.488, 0.2231, 0.3723], ["O", "4e", 0.0163, 0.0045, 0.8692], ["O", "4e", 0.059, 0.1567, 0.3958], ["O", "4e", 0.0804, 0.1906, 0.6697], ["O", "4e", 0.1157, 0.6942, 0.9142], ["O", "4e", 0.122, 0.1932, 0.0627], ["O", "4e", 0.2208, 0.9185, 0.7105], ["O", "4e", 0.2318, 0.0943, 0.9356], ["O", "4e", 0.2748, 0.0465, 0.4586], ["O", "4e", 0.305, 0.1188, 0.6253], ["O", "4e", 0.318, 0.879, 0.2581], ["O", "4e", 0.3664, 0.2082, 0.0334], ["O", "4e", 0.3799, 0.1134, 0.3368], ["O", "4e", 0.3891, 0.7175, 0.6542], ["O", "4e", 0.4716, 0.2258, 0.934], ["O", "4e", 0.4702, 0.5889, 0.251]], "relaxed_in": "optB86b-vdW", "starting_structure": "one from the Crystallography Open Database (Filatov et al., 2004), in which we moved two misplaced O atoms to complete its borate groups", "before_relaxation": {"space_group": "P2_1/c", "cell": {"a": 9.319, "b": 6.648, "c": 21.094, "beta": 94.38}, "sites": [["K", "4e", 0.0681, 0.0364, 0.2601], ["K", "4e", 0.2305, 0.6987, 0.5378], ["K", "4e", 0.4034, 0.6857, 0.3836], ["B", "4e", 0.0176, 0.2026, 0.112], ["B", "4e", 0.106, 0.1423, 0.9003], ["B", "4e", 0.1471, 0.0038, 0.4208], ["B", "4e", 0.2006, 0.0729, 0.6672], ["B", "4e", 0.255, 0.2394, 0.5708], ["B", "4e", 0.3315, 0.2496, 0.9634], ["B", "4e", 0.3526, 0.7031, 0.2159], ["B", "4e", 0.4161, 0.0157, 0.279], ["B", "4e", 0.4854, 0.2147, 0.3722], ["O", "4e", 0.0178, 0.0047, 0.8698], ["O", "4e", 0.0616, 0.157, 0.3927], ["O", "4e", 0.0824, 0.194, 0.6693], ["O", "4e", 0.1127, 0.6931, 0.9129], ["O", "4e", 0.1206, 0.1919, 0.0627], ["O", "4e", 0.2214, 0.916, 0.7075], ["O", "4e", 0.2298, 0.0962, 0.9343], ["O", "4e", 0.2695, 0.0461, 0.4576], ["O", "4e", 0.2992, 0.1155, 0.6224], ["O", "4e", 0.3292, 0.8743, 0.2507], ["O", "4e", 0.36, 0.2093, 0.0316], ["O", "4e", 0.3835, 0.098, 0.3376], ["O", "4e", 0.3934, 0.7232, 0.6542], ["O", "4e", 0.4656, 0.2299, 0.9328], ["O", "4e", 0.4668, 0.5771, 0.2489]]}}, "notes_on_the_results": {"notes": ["Relaxed KB₃O₅: space group P2_1/c, 108 atoms in the primitive cell, 11.98 Å³ per atom, 2.33 g/cm³", "Neighbours: K1 has 7 O at 2.61 to 3.16 Å [2 more O at 3.57 to 3.66 Å]. K2 and K3 have 10 O at 2.70 to 3.48 Å [1 more O at 3.72 to 3.76 Å]. B1, B6 and B7 have 4 O at 1.47 to 1.50 Å. B2, B3, B4, B5, B8 and B9 have 3 O at 1.35 to 1.41 Å. O1, O2, O9 and O13 have 2 B at 1.37 to 1.48 Å (118 to 128° apart) and 2 K (1 at 2.77 to 3.04 and 1 at 3.25 to 3.48 Å). O3, O4, O7 and O10 have 2 B at 1.36 to 1.50 Å (122 to 132° apart) and 2 K at 2.61 to 2.93 Å. O5, O6 and O15 have 2 B at 1.35 to 1.49 Å (121 to 124° apart) and 1 K at 2.76 to 2.97 Å. O8, O11, O12 and O14 have 2 B at 1.36 to 1.48 Å (117 to 124° apart) and 2 K at 2.70 to 3.16 Å. The shortest K–B distance is 3.10 Å and K–K 3.60 Å.", "DFT ends in this structure both from the starting structure and from a learned potential's guess.", "Formation energy: −2.530 eV per atom, from bcc K (space group Im-3m), α-rhombohedral B (space group R-3m) and O₂ molecules.", "Magnetism: no moments survive from a start with parallel spins.", "Band gap (optB86b-vdW): 5.30 eV, direct, at Γ."]}, "run_times": {"this_calculation": ["The learned potential PET-MAD, first guess at the structure, which DFT may not use (108 atoms): 45 s on 4 vCPUs (AMD EPYC).", "VASP, optB86b-vdW single point, 3 runs (108 atoms): from 17 min (6 k-points, spin-polarised, light settings) to 22 min (18 k-points) on 32 vCPUs, summing to 56 min.", "The learned potential PET-OMat, finite-difference Hessian to precondition DFT's relaxation, 2 runs (108 atoms): 96 s to 1.8 min each on 4 vCPUs (AMD EPYC).", "VASP, optB86b-vdW relaxation, 2 runs (108 atoms): 47 min (6 k-points, 5 steps) and 58 min (4 k-points, 7 steps) on 32 vCPUs (AMD EPYC).", "VASP, optB86b-vdW single point with band energies (108 atoms, 8 k-points, bands at 59 k-points): 2.6 h on 32 vCPUs (Intel Xeon).", "Together these used 171 vCPU-hours."]}}